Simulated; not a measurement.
{"material": "amorphous SiO₂/largely crystalline HfO₂ with an oxide layer of 75% U and 25% Al", "family": "dipole layers between amorphous silica and largely crystalline hafnia", "design": {"dopant": "U", "codopant": "Al", "share": 25}, "added_cations_1e14_per_cm2": {"Al": 1.81, "U": 5.44}, "method": "Learned potentials made this structure. NEP89 quenched the two films, and PET-MAD relaxed them, and then, with every mass set to 25 u, melted the middle of the stack at 5000 K, held it at 3200 K for 4.5 ps, cooled it to 1400 K in 9 ps and then to 100 K, and relaxed it. r²SCAN at 500 eV (PAW, Γ point, dipole correction) then relaxed it for up to 12 steps, towards 0.12 eV/Å. Atoms tagged 0 stayed where the potentials put them, and those tagged 2 moved as one body. The undoped stacks' and crystalline oxides' values were calculated beforehand in the DFT code, with the same PAW files. A threshold shift is the vacuum step of a blank, which is the same stack with a layer of HfO₂, less this stack's.", "check_against_measurements": "This method missed its check: for six elements, differences between mean shifts were 0.32 V off, where 0.25 was allowed and predicting no change gives 0.44. That supports a large change's direction, and not its size. The other quantities are unchecked. Measured with Al alone, in other stacks: +40 mV for each 10¹⁴/cm² (Suarez-Segovia et al., IEEE Electron Device Letters), and +0.12 V for 0.56 nm of its oxide (Zheng et al., IEEE Transactions on Electron Devices, 2022). No measured shift was compared for U.", "limits": "There is no silicon channel, gate metal or fixed charge, and the layer was put at the interface by hand. The potentials have no explicit long-range electrostatics. PET-MAD's energies favour large dipoles more than r²SCAN's do, so it probably exaggerates differences between layers. The slab's free faces can set its gap. The melt's height is fixed by an assumed volume for each oxide, which the added thickness mostly repeats.", "note": "This is one small glass. Its step scatters from glass to glass by 0.6 to 1.2 V, depending on the layer, so only the mean of many is a prediction. A state's shares are as the DFT code divides it among the atoms, and another division would give other shares.", "zero_of_the_shifts": "The blank only adds HfO₂ to HfO₂, which should shift nothing, yet its vacuum step lies 0.26 ± 0.05 V from that of the stack with no layer, for an unknown cause. So the zero of these shifts is unsure by about that much, and those from the blank were mostly more negative than the measured ones. This layer's mean shift is negative from the blank and positive from the stack with no layer, so the calculation doesn't show which way it moves a threshold.", "threshold_shift_of_all_cells_V": {"mean": -0.113, "standard_error": 0.063, "cells": 118, "mean_from_the_stack_with_no_layer": 0.161}, "r2SCAN": {"vacuum_step_hafnia_less_silica_eV": -1.508, "slab_gap_eV": 1.746, "highest_filled_state_shares": {"O": 0.9, "Si": 0.0, "Hf": 0.03, "Al": 0.0, "U": 0.06}, "lowest_empty_state_shares": {"O": 0.09, "Si": 0.0, "Hf": 0.0, "Al": 0.0, "U": 0.9}, "threshold_shift_V": -0.115, "largest_force_left_eV_per_angstrom": 0.119, "dopants": {"Al": {"effective_coordination_number": 4.84, "oxygen_bond_angstrom": 1.847, "share_of_its_oxygens_on_Si": 0.3, "share_of_its_oxygens_on_Hf": 0.5}, "U": {"effective_coordination_number": 4.14, "oxygen_bond_angstrom": 1.997, "share_of_its_oxygens_on_Si": 0.38, "share_of_its_oxygens_on_Hf": 0.27}}, "Si_O_Si_bridges": 41, "oxygens_on_one_Si": 14, "O_O_bonds": 0}, "structure_from_the_learned_potentials": {"cell_angstrom": [10.5, 10.5, 30.0], "elements": "O Si O Si O O O Si Si Si Si O O O O O O O Si O O O O O O O O Si Si O O O Si Si Si Si O O O O O Si O Si Si O O Si O O O Si Si Si O O Si O O O O O O O O O O Si Si O O Si O O O O Hf O Hf O Hf O O O O O O O Hf O O O O Hf O Hf Hf Hf Hf Hf O O O O O O O O Hf Hf O O O O O O O O Hf Hf O O Hf O Hf O O Hf O Hf O Hf O O Hf O Hf O Hf Hf O Hf O O O O Al O O U O O O O O O O O O U O U O U O Al O O U O O U O", "tags": "11100011011101111000110011011101001011001111000111100000000100000100000112211211111112122112122122112222121111211122211212222222211211212212112211111111111111111111111111111", "positions_angstrom": [[5.114, 4.719, 18.852], [2.412, 10.096, 12.73], [6.189, 3.043, 9.313], [8.991, 2.382, 6.411], [5.299, 9.043, 7.31], [9.316, 6.219, 5.325], [3.36, 0.555, 13.656], [6.996, 0.02, 11.051], [4.609, 7.704, 7.893], [9.308, 5.744, 14.356], [4.144, 1.725, 14.461], [0.172, 2.14, 10.584], [9.418, 9.768, 7.673], [9.714, 9.328, 12.635], [6.888, 5.6, 9.574], [3.652, 5.368, 12.298], [4.345, 5.022, 9.696], [3.86, 3.095, 8.199], [1.38, 1.75, 6.77], [6.755, 5.609, 5.318], [9.05, 5.009, 12.878], [4.392, 8.081, 9.481], [10.026, 8.776, 5.324], [5.055, 3.831, 6.059], [0.868, 5.356, 11.788], [7.76, 1.316, 10.41], [8.08, 2.36, 7.765], [4.129, 9.591, 10.118], [9.806, 5.605, 11.523], [1.348, 5.901, 17.176], [10.437, 7.407, 7.523], [6.11, 4.297, 11.642], [5.292, 5.45, 5.991], [2.692, 6.386, 6.342], [1.614, 2.39, 9.791], [8.342, 5.941, 8.951], [5.467, 10.173, 10.794], [9.427, 5.234, 9.955], [0.071, 2.704, 6.684], [8.96, 0.892, 5.707], [1.771, 4.017, 9.488], [0.157, 1.696, 12.18], [10.168, 7.096, 14.405], [9.304, 8.639, 11.288], [9.948, 10.167, 6.175], [8.339, 5.241, 7.51], [8.464, 3.611, 5.492], [7.186, 1.814, 8.978], [5.738, 7.682, 19.36], [9.193, 7.083, 11.59], [7.409, 9.173, 14.837], [4.161, 2.634, 6.677], [5.199, 0.071, 7.825], [8.218, 5.172, 5.891], [0.951, 0.298, 6.172], [2.693, 2.35, 6.005], [10.4, 7.28, 5.892], [2.547, 5.174, 7.435], [3.906, 0.121, 8.804], [10.261, 8.766, 9.945], [8.208, 7.57, 8.792], [5.4, 6.366, 7.358], [3.919, 6.022, 5.308], [6.625, 0.3, 8.533], [1.715, 1.569, 8.334], [2.735, 2.342, 10.971], [4.995, 1.237, 6.699], [9.597, 8.398, 8.523], [3.162, 4.442, 8.763], [3.12, 7.67, 7.236], [1.366, 6.71, 5.491], [5.87, 4.469, 10.067], [2.892, 2.708, 20.612], [1.875, 9.559, 24.688], [1.876, 6.062, 24.692], [8.097, 6.318, 20.379], [4.123, 4.343, 20.576], [1.873, 2.559, 24.688], [1.519, 9.474, 19.394], [5.288, 0.784, 19.117], [1.372, 2.464, 19.241], [2.961, 9.508, 20.858], [5.593, 6.59, 13.446], [5.453, 5.943, 21.072], [2.149, 4.663, 14.73], [4.28, 4.312, 22.678], [2.678, 3.738, 18.077], [9.53, 4.317, 22.677], [3.026, 7.81, 24.264], [3.521, 2.352, 15.838], [5.42, 9.6, 21.017], [9.533, 7.809, 22.679], [2.505, 0.759, 19.107], [3.022, 0.81, 24.261], [6.801, 0.812, 22.875], [9.202, 4.374, 20.487], [0.44, 9.56, 23.158], [5.691, 6.061, 23.163], [1.339, 6.199, 19.185], [9.345, 7.812, 20.642], [9.526, 0.816, 22.676], [1.555, 4.312, 22.874], [9.566, 9.564, 24.626], [9.564, 2.564, 24.628], [5.179, 4.952, 15.647], [9.568, 6.061, 24.634], [0.124, 7.81, 19.115], [7.816, 6.134, 14.901], [4.584, 3.699, 17.008], [6.704, 2.493, 19.269], [6.805, 4.313, 22.872], [7.603, 4.333, 19.209], [8.133, 9.415, 20.486], [7.166, 6.597, 17.589], [4.276, 0.811, 22.678], [7.127, 6.061, 24.691], [4.317, 9.562, 24.636], [2.859, 5.893, 20.541], [6.504, 9.668, 19.191], [8.272, 0.812, 24.26], [0.124, 6.05, 21.02], [4.317, 6.059, 24.631], [8.276, 7.81, 24.262], [1.56, 7.811, 22.872], [3.022, 4.309, 24.262], [7.124, 2.563, 24.689], [6.807, 7.81, 22.874], [5.687, 2.562, 23.162], [7.126, 9.56, 24.689], [3.955, 0.811, 20.578], [0.213, 2.479, 20.97], [5.688, 9.56, 23.163], [5.441, 2.626, 20.958], [2.697, 7.828, 19.024], [0.437, 2.562, 23.159], [10.485, 0.743, 19.038], [8.274, 4.312, 24.262], [1.551, 0.811, 22.871], [9.198, 0.79, 20.582], [0.439, 6.062, 23.162], [0.189, 9.593, 21.045], [4.131, 7.748, 20.543], [4.282, 7.817, 22.681], [4.314, 2.561, 24.63], [8.781, 9.097, 17.323], [6.983, 3.274, 14.089], [0.176, 8.707, 13.951], [7.856, 9.204, 10.856], [7.85, 0.841, 18.943], [7.623, 1.071, 14.287], [6.873, 0.458, 12.627], [6.128, 2.672, 17.384], [6.136, 9.182, 17.253], [1.127, 0.45, 12.267], [0.614, 2.273, 17.043], [1.863, 8.868, 13.587], [5.632, 1.124, 14.846], [0.997, 2.87, 13.039], [9.272, 1.598, 13.006], [2.467, 4.049, 12.489], [4.222, 3.049, 13.478], [1.203, 4.108, 16.316], [9.92, 4.588, 15.333], [10.008, 0.151, 16.938], [8.402, 1.391, 16.024], [6.568, 5.943, 19.358], [10.137, 10.02, 15.082], [0.2, 4.317, 19.063], [7.224, 7.878, 16.191], [1.119, 9.665, 17.348], [3.056, 9.592, 11.302], [6.048, 4.872, 13.696], [8.221, 2.544, 20.799]]}, "structure_after_r2SCAN": {"cell_angstrom": [10.5, 10.5, 30.0], "elements": "O Si O Si O O O Si Si Si Si O O O O O O O Si O O O O O O O O Si Si O O O Si Si Si Si O O O O O Si O Si Si O O Si O O O Si Si Si O O Si O O O O O O O O O O Si Si O O Si O O O O Hf O Hf O Hf O O O O O O O Hf O O O O Hf O Hf Hf Hf Hf Hf O O O O O O O O Hf Hf O O O O O O O O Hf Hf O O Hf O Hf O O Hf O Hf O Hf O O Hf O Hf O Hf Hf O Hf O O O O Al O O U O O O O O O O O O U O U O U O Al O O U O O U O", "tags": "11100011011101111000110011011101001011001111000111100000000100000100000112211211111112122112122122112222121111211122211212222222211211212212112211111111111111111111111111111", "positions_angstrom": [[5.273, 4.38, 18.777], [2.494, 9.974, 12.712], [6.202, 3.02, 9.36], [8.991, 2.382, 6.411], [5.299, 9.043, 7.31], [9.316, 6.219, 5.325], [3.528, 0.386, 13.584], [7.037, -0.037, 11.048], [4.609, 7.704, 7.893], [9.585, 5.408, 14.268], [4.262, 1.601, 14.344], [0.263, 2.077, 10.652], [9.418, 9.768, 7.673], [9.833, 9.152, 12.655], [6.905, 5.581, 9.602], [3.73, 5.442, 12.434], [4.333, 4.982, 9.749], [3.86, 3.095, 8.199], [1.38, 1.75, 6.77], [6.755, 5.609, 5.318], [9.285, 4.789, 12.751], [4.422, 8.063, 9.48], [10.026, 8.776, 5.324], [5.055, 3.831, 6.059], [1.029, 5.358, 11.69], [7.788, 1.266, 10.41], [8.08, 2.36, 7.765], [4.162, 9.575, 10.098], [9.943, 5.531, 11.428], [1.464, 5.28, 17.127], [10.437, 7.407, 7.523], [6.082, 4.329, 11.679], [5.292, 5.45, 5.991], [2.692, 6.386, 6.342], [1.653, 2.353, 9.792], [8.342, 5.941, 8.951], [5.497, 10.146, 10.798], [9.494, 5.214, 9.873], [0.071, 2.704, 6.684], [8.96, 0.892, 5.707], [1.793, 3.983, 9.509], [0.286, 1.662, 12.253], [10.376, 6.809, 14.328], [9.341, 8.533, 11.301], [9.948, 10.167, 6.175], [8.339, 5.241, 7.51], [8.464, 3.611, 5.492], [7.202, 1.799, 8.987], [5.968, 7.164, 19.309], [9.218, 6.964, 11.571], [7.589, 8.92, 14.807], [4.161, 2.634, 6.677], [5.199, 0.071, 7.825], [8.218, 5.172, 5.891], [0.951, 0.298, 6.172], [2.693, 2.35, 6.005], [10.4, 7.28, 5.892], [2.547, 5.174, 7.435], [3.906, 0.121, 8.804], [10.274, 8.717, 9.952], [8.208, 7.57, 8.792], [5.4, 6.366, 7.358], [3.919, 6.022, 5.308], [6.625, 0.3, 8.533], [1.715, 1.569, 8.334], [2.816, 2.3, 10.948], [4.995, 1.237, 6.699], [9.597, 8.398, 8.523], [3.162, 4.442, 8.763], [3.12, 7.67, 7.236], [1.366, 6.71, 5.491], [5.886, 4.453, 10.092], [3.172, 2.187, 20.529], [2.141, 9.003, 24.641], [2.142, 5.505, 24.646], [8.355, 5.833, 20.256], [4.39, 3.827, 20.551], [2.14, 2.002, 24.642], [1.789, 8.92, 19.286], [5.582, 0.229, 19.121], [1.622, 1.955, 19.194], [3.221, 8.958, 20.761], [5.804, 6.449, 13.89], [5.731, 5.406, 21.023], [2.417, 4.511, 14.696], [4.546, 3.755, 22.632], [2.858, 3.297, 18.056], [9.796, 3.761, 22.631], [3.292, 7.254, 24.217], [3.52, 2.177, 15.705], [5.679, 9.038, 20.986], [9.8, 7.253, 22.632], [2.766, 0.232, 19.037], [3.289, 0.253, 24.214], [7.067, 0.256, 22.829], [9.384, 3.899, 20.456], [0.706, 9.003, 23.112], [5.957, 5.505, 23.116], [1.579, 5.613, 19.135], [9.645, 7.287, 20.592], [9.793, 0.26, 22.629], [1.821, 3.755, 22.827], [9.833, 9.007, 24.58], [9.831, 2.007, 24.582], [5.413, 4.532, 15.704], [9.834, 5.505, 24.588], [0.396, 7.254, 19.038], [8.087, 5.733, 14.848], [4.776, 3.316, 17.066], [6.978, 1.911, 19.234], [7.071, 3.756, 22.826], [7.754, 3.819, 19.186], [8.419, 8.881, 20.432], [7.389, 6.222, 17.465], [4.543, 0.254, 22.632], [7.394, 5.504, 24.645], [4.584, 9.006, 24.59], [3.096, 5.348, 20.526], [6.773, 9.107, 19.197], [8.538, 0.255, 24.214], [0.365, 5.529, 20.974], [4.584, 5.502, 24.585], [8.543, 7.254, 24.216], [1.826, 7.254, 22.826], [3.289, 3.752, 24.216], [7.39, 2.007, 24.643], [7.074, 7.253, 22.828], [5.953, 2.006, 23.116], [7.392, 9.003, 24.642], [4.2, 0.277, 20.53], [0.525, 1.828, 20.945], [5.954, 9.004, 23.117], [5.712, 2.106, 20.897], [2.946, 7.252, 18.949], [0.704, 2.005, 23.113], [10.756, 0.223, 18.971], [8.541, 3.755, 24.215], [1.818, 0.254, 22.825], [9.501, 0.265, 20.552], [0.706, 5.506, 23.116], [0.475, 9.048, 20.966], [4.362, 7.196, 20.494], [4.548, 7.26, 22.635], [4.58, 2.004, 24.584], [9.028, 8.607, 17.233], [7.209, 3.035, 14.003], [0.331, 8.444, 13.898], [7.897, 9.142, 10.909], [8.159, 0.294, 18.85], [7.763, 0.857, 14.3], [6.952, 0.351, 12.645], [6.224, 2.176, 17.425], [6.357, 8.731, 17.222], [1.212, 0.389, 12.391], [0.782, 1.868, 16.988], [2.003, 8.695, 13.529], [5.74, 1.064, 14.82], [1.148, 2.846, 13.061], [9.384, 1.501, 13.044], [2.634, 4.036, 12.367], [4.344, 2.94, 13.387], [1.509, 3.583, 16.079], [10.213, 4.207, 15.178], [10.158, -0.256, 16.941], [8.559, 1.126, 15.995], [6.794, 5.459, 19.286], [10.346, 9.767, 15.06], [0.39, 3.758, 19.126], [7.396, 7.509, 16.071], [1.273, 9.211, 17.242], [3.054, 9.548, 11.238], [6.238, 4.678, 13.782], [8.508, 2.016, 20.73]]}, "run_times": ["melt and quench of 2 cells with the learned potential PET-MAD, 64 runs (173 atoms): 2,999 to 6,741 s each on 4 vCPUs (AMD EPYC, Intel Xeon).", "r²SCAN relaxation, 126 runs (173 atoms): 633 to 6,068 s each on 16 vCPUs (AMD EPYC, Intel Xeon).", "HSE06 single point, 4 runs (173 atoms): 687 to 966 s each on 16 vCPUs (AMD EPYC, Intel Xeon)."]}